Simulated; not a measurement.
{"formula": "La2Ni4Ge3Sb", "space_group": "P4mm", "property": "Bader charges", "method": {"name": "r²SCAN, with Bader's analysis of the density", "program": "our DFT code", "known_error": "In our tests on over 100 crystals, our DFT code's and VASP's mean charges of an element differed by 0.01 e in the median, and by about 0.3 e at most, in perchlorates, where our DFT code's match a calculation with all the electrons."}, "notes": ["A Bader charge is not an oxidation state: in a salt it's usually smaller, and in an alloy it also counts how the atoms share the space.", "Our own script averages the atoms' charges, and gives any maximum of the density on a bond between two like atoms of a non-metal or metalloid to those atoms.", "Electrons between the atoms, as in an electride, count as an atom's unless the density has a maximum there.", "The values leave out spin–orbit coupling."], "values": {"mean_charges_e": {"La": 1.54, "Ni": -0.31, "Ge": -0.44, "Sb": -0.51}, "mean_basin_volumes_Å3": {"La": 21.4, "Ni": 14.4, "Ge": 18.8, "Sb": 24.6}}, "structure": {"cell": {"a": 4.233, "c": 10.123}, "sites": [["La", "1a", 0, 0, 0], ["La", "1b", 0.5, 0.5, 0.486], ["Ni", "2c", 0.5, 0, 0.242], ["Ni", "2c", 0.5, 0, 0.7242], ["Ge", "1a", 0, 0, 0.3518], ["Ge", "1a", 0, 0, 0.6169], ["Ge", "1b", 0.5, 0.5, 0.1387], ["Sb", "1b", 0.5, 0.5, 0.8562]], "relaxed_in": "r²SCAN", "starting_structure": "a calculated one, made by putting other elements into a structure from the Materials Project or the Crystallography Open Database and relaxing it with the learned potential PET-OMat"}, "ground_state": {"method": "r²SCAN", "program": "our DFT code", "energy_above_hull_meV_per_atom": 40, "magnetic_order": "none"}, "run_times": {"this_property": ["Our DFT code, r²SCAN single point with Bader charges (10 atoms, 486 k-points): 53 s on 4 vCPUs (AMD EPYC)."]}}